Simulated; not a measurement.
{"formula": "Mn7CrO16", "space_group": "P2/m", "property": "orbital make-up of the electronic states", "method": {"name": "r²SCAN+U (U = 1.7 eV on Mn and 1 eV on Cr), with Löwdin's projections of the states", "program": "our DFT code", "known_error": "In our tests on eleven compounds of Cr to Ni, VASP's U, which acts on other orbitals than our DFT code's, gave the d states 1 to 9 points more of the valence edge, in one made the lowest empty state another band's, and moved the d states' centre up by up to 0.4 eV and the anion's p down by up to 0.6 in the five where those were compared, while another choice of orbitals often changes a share by 10 to 60% of itself."}, "notes": ["Our DFT code projects the states on free atoms' orbitals, made orthogonal by Löwdin's method, and our own script averages over energy, so counts and shares are approximate.", "A shell's centre is the mean energy of the middle 80% of its filled states, over all its element's atoms, and its marks are the means around their 10% and 90% points. Its count includes its share of the bonds, so a formally empty shell has one too.", "What a shell has below the lowest energy that is counted, as in the 2s bands of N, O and F, is left out, so its count can be short.", "Energies are from the valence-band top, and states are counted down to −12 eV. A shell may have gaps between its marks, so its centre is a mean and needn't be a level. Weight in a distant band can pull a mark far out, and the centre too.", "The U lowers the filled states of the shell that it acts on and raises the empty ones, so these figures depend on its size.", "The shares of the highest filled and the lowest empty state are means over any states that are degenerate with them. Those within 0.3 eV can differ, since a flatter band nearby can outweigh that state.", "The rest of the states lies in shells that aren't named, such as most elements' outer s, or in no orbital, as between the atoms. Most metals' empty p shells aren't projected on, so their neighbours' counts and shares take in part of that weight.", "The remaining notes are on the crystal's structure and ground state.", "In our tests on oxides, the gap in r²SCAN with a U missed measured ones by 0.5 eV on average, and was about as often too wide as too narrow.", "r²SCAN+U can choose the wrong magnetic order, or give one to a crystal that really has none."], "caution": "The crystal's structure or ground state is in some doubt; see the notes after the results.", "structure": {"cell": {"a": 5.719, "b": 5.713, "c": 8.088, "beta": 90.11}, "sites": [["Mn", "1a", 0, 0, 0], ["Mn", "1d", 0.5, 0, 0], ["Mn", "1f", 0, 0.5, 0.5], ["Mn", "4o", 0.2496, 0.2496, 0.7507], ["Cr", "1h", 0.5, 0.5, 0.5], ["O", "2m", 0.0283, 0, 0.765], ["O", "2m", 0.47, 0, 0.7651], ["O", "2n", 0.0289, 0.5, 0.7353], ["O", "2n", 0.4683, 0.5, 0.7365], ["O", "4o", 0.2488, 0.2794, 0.5161], ["O", "4o", 0.2499, 0.2207, 0.9859]], "relaxed_in": "r²SCAN+U (U = 1.7 eV on Mn and 1 eV on Cr)", "starting_structure": "a calculated one from the Materials Project"}, "values": {"filled_shells": {"Mn 3d": {"electrons_per_atom": 4.8, "centre_eV": -4.08, "lower_mark_eV": -6.1, "upper_mark_eV": -1.6}, "Cr 3d": {"electrons_per_atom": 3.9, "centre_eV": -2.88, "lower_mark_eV": -5.5, "upper_mark_eV": -0.2}, "O 2p": {"electrons_per_atom": 4.8, "centre_eV": -3.05, "lower_mark_eV": -5.4, "upper_mark_eV": -0.9}}, "shares_within_0.3_eV_of_the_valence_band_top_percent": {"O 2p": 52, "Cr 3d": 38, "Mn 3d": 6, "the rest": 4}, "shares_within_0.3_eV_of_the_conduction_band_bottom_percent": {"Cr 3d": 56, "O 2p": 33, "Mn 3d": 7, "the rest": 4}, "shares_of_the_highest_filled_state_percent": {"O 2p": 47, "Cr 3d": 44, "Mn 3d": 6, "the rest": 3}, "shares_of_the_lowest_empty_state_percent": {"Cr 3d": 55, "O 2p": 32, "Mn 3d": 9, "the rest": 4}, "other_spins_edge_below_the_valence_band_top_eV": 0.68, "other_spins_edge_above_the_conduction_band_bottom_eV": 1.17, "top_and_bottom_have_opposite_spins": false}, "ground_state": {"method": "r²SCAN+U", "program": "our DFT code", "energy_above_hull_meV_per_atom": 93, "magnetic_order": "ferromagnetic"}, "notes_on_the_results": {"notes": ["The remaining notes are on the crystal's structure and ground state.", "The electrons with a U may settle in several states, and this is the lowest that a search found in this cell."]}, "run_times": {"this_property": ["Our DFT code, r²SCAN+U single point with density of states (24 atoms, 100 k-points, 700-point k-mesh for the density of states, spin-polarised): 1.9 min on 16 vCPUs (AMD EPYC)."]}}